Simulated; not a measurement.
{"formula": "HfRuSb", "space_group": "F-43m", "property": "Mössbauer parameters", "of": {"nucleus": "121Sb"}, "method": {"name": "r²SCAN", "program": "dft", "known_error": "In our tests its isomer shifts missed 16 measured ones by 0.5 mm/s on average, and its quadrupole couplings missed 83 measured ones of various elements, three of them Sb's, by 10% in the median."}, "notes": ["The parameters are for atoms at rest. Velocities are for the γ ray of 37.13 keV.", "The isomer shift is against InSb, from the density at the nucleus by a straight line that is fitted to the measured shifts of 16 sites. In our tests that line put InSb itself at +0.47 mm/s, and not at zero. How well it ranks similar crystals hasn't been tested.", "The values leave out spin–orbit coupling."], "values": {"sites": {"Sb": {"isomer_shift_mm_per_s": 2.6, "quadrupole_coupling_mm_per_s": 0}}}, "structure": {"cell": {"a": 6.283}, "sites": [["Hf", "4a", 0, 0, 0], ["Ru", "4c", 0.25, 0.25, 0.25], ["Sb", "4b", 0.5, 0.5, 0.5]], "relaxed_in": "r²SCAN", "starting_structure": "a calculated one from the Materials Project"}, "ground_state": {"method": "r²SCAN", "program": "dft", "energy_above_hull_meV_per_atom": 58, "magnetic_order": "none"}, "notes_on_the_results": {"notes": ["By Löwdin's projections, Sb's valence shell holds 1.47 s and 3.56 p electrons. These counts move charge from anions to cations, so they compare only between sites with like neighbours, and to about 0.03 electron. In a few test crystals an s electron was worth about −19 mm/s of shift, and a p electron +1."]}, "run_times": {"this_property": ["r²SCAN single point with electric field gradients, 2 runs (3 atoms): 17 s (19×19×19 k-mesh) and 29 s (25×25×25 k-mesh) on 4 vCPUs (AMD EPYC).", "r²SCAN single point (3 atoms, 15×15×15 k-mesh): 10 s on 4 vCPUs (AMD EPYC).", "Together these used 3.7 vCPU-minutes."]}}